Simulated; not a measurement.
{"step": "CO* → C* + O*", "face": "tetragonal WSi₂(112)", "about": "Part of a network of reactions for the thermal atomic layer deposition of WSi2 on itself. The slab was cut from the crystal at rev-vdW-DF2's lattice (a = 3.226, c = 7.858 Å), and is 8.4 Å thick, with its lowest 57% of atoms held and Si outermost. In rev-vdW-DF2 it had the lowest surface energy of 19 endings of 9 low-index faces that aren't polar, each in its smallest cell, at chemical potentials midway between those of the film's equilibria with its two neighbouring solids. In rev-vdW-DF2's tests of this slab with Cl, CO and an adatom, a finer k-mesh than the energies' moved an energy of adsorption by up to 0.005 eV (0.3%), a wider cell (where the site was the same) by 0.04 eV (2.4%), and more held layers by 0.09 eV (5.5%), where the percentages are of those energies' mean size. Its outer atoms shift off their symmetric places, in patterns that lie within 0.02 eV a cell of one another. The film is taken to be this form of the crystal, though it may grow in another, or be amorphous.", "method": "Plane-wave PAW DFT in our DFT code. rev-vdW-DF2 made the structures and vibrations, from starts that learned potentials proposed, and r²SCAN+rVV10, optB88-vdW and RPBE are single points on those structures. optB88-vdW is close kin to rev-vdW-DF2, so their agreement shows little, and RPBE has no dispersion, so it binds large fragments too weakly. A star marks what is adsorbed. Each fragment is alone in its cell on a clean face, where a film that grows is crowded and rough. Energies are electronic, with no zero-point energy unless they say so. The slab is W24Si60, with its lowest 48 atoms held, in a cell of 1.24 nm² by 22.5 Å, with a dipole correction. Its k-mesh is 2×2 shifted for structures and 3×3 for energies, which are extrapolated from a Gaussian smearing of 0.2 eV. Each energy had a search for lower electronic states. rev-vdW-DF2's also tested for a magnet, and the other methods have spin only where it found one. Wavenumbers are with the slab held still, so by the reduced mass the stretch of a bond to one of its atoms is too low, by up to about half where that atom is much the lighter. Reactants and products are each at their lowest found, and apart, from runs that aren't among those timed here. Free molecules and solids were relaxed in rev-vdW-DF2 too, in cells and meshes of their own, and each method has one cutoff for them and the slab. Atoms count as bonded within 1.22 times the sum of their covalent radii plus 0.1 Å, and hollows of different stacking aren't told apart.", "search": "The learned potential PET-MAD began 18 scans and 40 guesses with the bonds half made, and refined the lowest, which it also tried at 24 other places. Another learned potential climbed from 32 copies of the lowest tops. DFT tried 4 of the lowest paths, and a lower one may exist. Moves between sites and conformers are taken to be faster than the step. One calculator jumped between all these structures, which is the likely cause of any warning on its trajectory's energy.", "known_errors": ["Against 15 barriers of small molecules on Ru, Rh, Ir and NiAl, derived from measurements (three are those of functionals that match molecular beams, one of them RPBE), the mean absolute error was 0.41 eV (46% of the mean size) in rev-vdW-DF2, 0.50 (55%) in r²SCAN+rVV10, 0.35 (39%) in optB88-vdW and 0.16 (18%) in RPBE. On average rev-vdW-DF2 put the 7 from the gas 0.56 eV (77%) too low, the 5 splittings on the surface 0.29 eV (31%) too low and the 3 recombinations 0.28 eV (22%) too high. In rev-vdW-DF2, 29 differences between them of over 0.2 eV (0.87 on average) were 58% off, and 86% had the right sign. So rev-vdW-DF2 missed our pass mark (0.2 eV and 25%, with differences under 50% off and 85% right in sign). RPBE met it. Trends between faces are barely tested. No measured case had a halogen, a precursor or a large ligand, or was on Mo or a silicide.", "A random 162 steps were searched again on PET-MAD alone, about three times as hard and from another seed. In rev-vdW-DF2 its top was over 0.1 eV lower (about 14% of a typical barrier) in 24, and that much higher in 11. Only 10 of the lower ones were converged saddles that lead to the products, and those were at most 0.5 eV lower.", "As a test of the program alone, VASP made r²SCAN+rVV10 single points on the same structures for 1099 steps of smaller fragments without spin. Its barriers differed from our DFT code's by a mean 0.004 eV (0.6% of their mean size), and by at most 0.03."], "outcome": "The top is a saddle that was converged on DFT's forces, with a negative curvature along its mode. DFT relaxations from its two sides gave the structures before and after it. Those could stop at 0.05 eV/Å, so either may be a shelf and no true minimum.", "top_above_the_reactants_eV": {"rev-vdW-DF2": 0.88, "r²SCAN+rVV10": 0.74, "optB88-vdW": 0.86, "RPBE": 1.13, "range": "0.39 eV, 43% of their mean size (0.14 eV without RPBE)"}, "top_above_the_free_molecule_eV": {"rev-vdW-DF2": 0.03, "r²SCAN+rVV10": -0.08, "optB88-vdW": 0.04, "RPBE": 0.73, "range": "0.81 eV, 368% of their mean size (0.12 eV without RPBE)", "signs": "differ"}, "reaction_energy_eV": {"rev-vdW-DF2": -0.71, "r²SCAN+rVV10": -0.95, "optB88-vdW": -0.78, "RPBE": -0.42, "range": "0.53 eV, 74% of their mean size (0.24 eV without RPBE)", "signs": "agree"}, "rates": {"about": "By transition-state theory, at kT/h over the highest in free energy of the top and the two sides, with no tunnelling, diffusion or count of equivalent paths. Where two fragments meet, a constant is per site, and is to be multiplied by both coverages. The adsorbate's atoms vibrate harmonically on a rigid slab, with imaginary modes and those under 50 cm⁻¹ raised to that, which understates the entropy of what is loosely bound.", "°C": [200, 300, 400], "forward": {"rev-vdW-DF2_zero_point_change_to_the_top_eV": -0.06, "rev-vdW-DF2_prefactor_over_the_top_at_300_°C_per_s": "8.4e+11", "log10_rate_constant_per_s": {"rev-vdW-DF2": [3.2, 4.7, 5.8], "r²SCAN+rVV10": [4.6, 5.9, 6.8], "optB88-vdW": [3.4, 4.9, 5.9], "RPBE": [0.5, 2.5, 3.9], "range": [4.1, 3.4, 2.9], "range_without_RPBE": [1.4, 1.2, 1.0]}}, "backward": {"rev-vdW-DF2_zero_point_change_to_the_top_eV": -0.04, "rev-vdW-DF2_prefactor_over_the_top_at_300_°C_per_s": "8.6e+12", "log10_rate_constant_per_s": {"rev-vdW-DF2": [-3.6, -0.7, 1.4], "r²SCAN+rVV10": [-4.8, -1.6, 0.6], "optB88-vdW": [-4.2, -1.1, 1.0], "RPBE": [-3.1, -0.3, 1.7], "range": [1.7, 1.3, 1.1], "range_without_RPBE": [1.2, 0.9, 0.8]}}, "from_the_gas": {"about": "Of an ideal gas that is trapped at every collision, and then either leaves or takes this step, on 15 sites a nm².", "collisions_per_site_and_s_at_10_Pa": [15000.0, 14000.0, 13000.0], "log10_chance_per_collision": {"rev-vdW-DF2": [-4.5, -4.3, -4.2], "r²SCAN+rVV10": [-3.3, -3.4, -3.4], "optB88-vdW": [-4.6, -4.4, -4.3], "RPBE": [-12.0, -10.6, -9.5], "range": [8.7, 7.2, 6.1], "range_without_RPBE": [1.3, 1.0, 0.9]}}}, "in_rev-vdW-DF2": {"apart": {"CO*": "C to 1 W", "C*": "C to 2 Si and 1 W", "O*": "O to 2 Si"}, "along_the_path": {"before": {"eV_against_the_top_on_the_structures_mesh": -0.35, "parting_C1–O2_Å": 1.3, "bonded": "C to 2 Si and 1 W; O to 1 W"}, "top": {"eV_against_the_top_on_the_structures_mesh": 0.0, "parting_C1–O2_Å": 1.8, "bonded": "C to 2 Si and 1 W; O to 1 Si and 1 W"}, "after": {"eV_against_the_top_on_the_structures_mesh": -0.77, "parting_C1–O2_Å": 2.68, "bonded": "C to 2 Si and 1 W; O to 1 Si and 1 W"}}, "at_the_top": {"bonds_to_the_slab_Å": {"C1–Si(s)": [1.82, 1.89], "C1–W(s)": [2.19], "O2–Si(s)": [1.72], "O2–W(s)": [2.24]}, "bader_charge_e": -2.66, "bader_charges_e": {"C1": -1.49, "O2": -1.17}, "work_function_eV": {"clean": 4.63, "with_it": 4.68}, "d_band_centre_of_the_bonded_atoms_when_clean_eV": -0.31, "largest_move_of_a_slab_atom_Å": 0.83, "wavenumbers_cm-1": "442i 275 363 448 544 743", "structure_Å": "C1 0.00 0.00 0.51; O2 -0.61 -1.66 0.85; W(s) 0.11 -1.31 -1.24; Si(s) -0.95 1.27 -0.39; Si(s) 1.85 0.15 0.16; Si(s) -1.90 -2.34 -0.04"}}, "notes": ["No barrier was sought between the gas and its adsorbed state."], "doubts": ["Some of these results are doubtful; see the notes after them."], "notes_on_the_results": {"doubts": ["C* moves distant atoms of the slab by up to 0.41 Å, so its energy may include a change of the face itself.", "O* moves distant atoms of the slab by up to 0.49 Å, so its energy may include a change of the face itself.", "The top moves distant atoms of the slab by up to 0.54 Å, so its energy may include a change of the face itself."]}, "run_times": ["a search for a fragment's poses with the learned potential PET-MAD (86 atoms): 270 s on 16 vCPUs (AMD EPYC).", "a search for a step's saddles with the learned potential PET-MAD (86 atoms): 1,083 s on 16 vCPUs (AMD EPYC).", "rev-vdW-DF2 search for a saddle and its ends in our DFT code, with the learned potential PET-MAD choosing the steps, 2 runs (86 atoms): 444 to 563 s each on 16 vCPUs (AMD EPYC).", "rev-vdW-DF2 relaxation of a slab in our DFT code (84 atoms): 26 s on 16 vCPUs (AMD EPYC).", "rev-vdW-DF2 single point on a slab in our DFT code, with a search for lower electronic states, 3 runs (84 to 86 atoms): 18 to 300 s each on 16 vCPUs (AMD EPYC).", "r²SCAN+rVV10 single point on a slab in our DFT code, with a search for lower electronic states, 2 runs (84 to 86 atoms): 68 to 98 s each on 16 vCPUs (AMD EPYC).", "optB88-vdW single point on a slab in our DFT code, with a search for lower electronic states, 2 runs (84 to 86 atoms): 23 to 38 s each on 16 vCPUs (AMD EPYC).", "RPBE single point on a slab in our DFT code, with a search for lower electronic states, 2 runs (84 to 86 atoms): 18 to 40 s each on 16 vCPUs (AMD EPYC).", "searches for saddles and their ends with a learned potential, and not DFT (86 atoms): 14 s on one shared H100.", "rev-vdW-DF2 force constants of an adsorbate by finite differences in our DFT code (86 atoms): 159 s on 16 vCPUs (AMD EPYC)."]}